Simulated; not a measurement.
{"material": "YB₁₂ on diamond(111)", "family": "contacts to diamond", "design": {"semiconductor": "diamond", "face": "(111)", "contact": "YB12", "termination": null}, "name": "YB₁₂ on diamond(111)", "semiconductor": "diamond", "semiconductor_face": "(111)", "contact": "YB12", "contact_structure": "relaxed from COD 2310102", "contact_space_group": "Fm-3m", "spin": "none, so any magnetic order is left out", "terminating_element": null, "segregated_element": null, "method": "Periodic cells of alternating semiconductor and contact, each with two interfaces and its own orientation of the contact, which takes the strain. The learned potential PET-MAD chose each cell's endings and arrangement. Our DFT code then relaxed all but the semiconductor's middle in r²SCAN (PAW, 480 eV). A barrier joins r²SCAN's Fermi level to the bulk's HSE06 band edges through the electrostatic potential in that middle, with spin–orbit coupling in the valence edge. It and the interface energy are means of the cell's two interfaces. The interface energy is against the bulk semiconductor and the strained contact, whose strain energy is the learned potential's, at the chemical potentials given, which are in the middle of any range that is left free, and against the pure element for any added atoms. That with no reservoir has each cell at the potentials that favour it least, of those that the two crystals allow. A relaxation has settled once its forces are under 0.12 eV/Å and the next step promises under 0.03 eV, or once they are under 0.35 eV/Å and two steps have gained under 0.03 eV.", "check_against_measurements": {"summary": "This method failed its comparison with measurements on such contacts. Against published hole barriers of 38 contacts on bare or terminated diamond, it was 0.62 eV off (root mean square), and 0.31 eV too high on average. The difference between two contacts or terminations was 0.66 eV off, which ties with the 0.67 eV of predicting none. Compounds and interface energies are unchecked. That comparison came before terminated faces were made to keep their order, and a rerun of most of those cases was no better. The calculated gap is 5.30 eV, against a measured 5.47 (as quoted by Baumann and Nemanich, Journal of Applied Physics 83, 2072, 1998). So these values are this method's, and aren't known to be a real contact's.", "properties": {}}, "notes": ["every interface is clean and at 0 K; the search lets the outer 3 to 4 Å of each crystal mix, which for a reactive metal can take up most or all of the contact, as that may be only 11 Å thick", "the search is short and can miss the lowest arrangement, and the barriers have no image lowering or band bending", "the k-mesh is shifted to leave out the zone's centre, so states at a band's very edge aren't sampled; a negative barrier means that the Fermi level lies in the band, and its size is rough", "VASP supplied the band edges' small steps from the k-mesh to the true extrema, and the spin–orbit shift"], "caution": "Some of these results are doubtful; see the notes after them.", "electron_barrier_eV": 4.54, "hole_barrier_eV": 0.76, "hse06_band_gap_eV": 5.3, "interface_energy_J_per_m2": 2.66, "interface_energy_with_no_reservoir_J_per_m2": 2.96, "values_are": "means over the cells", "cells_without_a_result": 0, "barrier_standard_error_eV": 0.11, "barrier_standard_error_is": "from these cells' scatter", "chemical_potentials_against_the_elements_eV": {"C": 0.0, "Y": -1.74, "B": -0.14}, "cells": [{"contact_face": "(111)", "contact_strains_percent": [-4.9, -4.9], "area_angstrom2": 22.0, "formula": "C62B36Y4", "electron_barrier_eV": 4.79, "hole_barrier_eV": 0.51, "interface_energy_J_per_m2": 2.04, "k_mesh": [6, 6, 1], "largest_force_eV_per_angstrom": 0.309, "relaxation_settled": true, "thickest_mixed_layer_angstrom": 0.0, "contact_atoms": 40, "contact_atoms_over_3.6_angstrom_from_the_semiconductors": 20, "structure_from_the_learned_potential": {"lattice_angstrom": [[5.035, 0.0, 0.0], [-2.518, 4.361, 0.0], [-0.014, -1.458, 30.124]], "species": ["B", "B", "B", "B", "B", "B", "B", "B", "B", "Y", "C", "C", "C", "C", "C", "C", "C", "C", "C", "C", "C", "C", "C", "C", "C", "C", "C", "C", "C", "C", "C", "C", "C", "C", "C", "C", "C", "C", "C", "C", "C", "C", "C", "C", "C", "C", "C", "C", "C", "C", "C", "C", "C", "C", "C", "C", "C", "C", "C", "C", "C", "C", "C", "C", "C", "C", "C", "C", "C", "C", "C", "C", "Y", "B", "B", "B", "B", "B", "B", "B", "B", "B", "B", "B", "B", "Y", "B", "B", "B", "B", "B", "B", "B", "B", "B", "B", "B", "B", "Y", "B", "B", "B"], "cartesian_positions_angstrom": [[1.707, 4.356, -10.732], [0.821, -0.004, -10.732], [3.373, 1.474, -10.729], [-0.846, 2.886, -10.726], [0.858, 2.886, -10.727], [1.673, 1.475, -10.728], [2.522, 1.013, -9.237], [-0.872, 3.853, -9.238], [0.884, 3.854, -9.238], [0.005, 1.454, -8.707], [-1.707, 3.374, -7.952], [2.521, 1.978, -7.958], [1.719, 3.374, -7.954], [-1.294, 3.616, -6.456], [1.306, 3.611, -6.456], [2.522, 1.507, -6.46], [0.005, 1.456, -6.341], [2.525, 0.006, -6.061], [0.005, 0.01, -5.876], [-1.246, 2.18, -5.883], [1.257, 2.174, -5.876], [2.52, -0.002, -4.416], [3.77, 2.188, -4.355], [2.519, 4.355, -4.348], [1.27, 2.185, -4.348], [1.268, 0.724, -3.862], [0.002, 2.91, -3.864], [3.772, 0.728, -3.864], [2.521, 2.908, -3.833], [1.259, 0.727, -2.313], [0.0, 2.907, -2.313], [3.777, 0.727, -2.313], [2.518, 2.907, -2.313], [2.518, 1.454, -1.799], [1.259, 3.634, -1.799], [0.0, 1.454, -1.799], [-1.259, 3.634, -1.799], [2.518, 1.454, -0.257], [1.259, 3.634, -0.257], [0.0, 1.454, -0.257], [-1.259, 3.634, -0.257], [-1.259, 2.18, 0.257], [-2.518, 4.361, 0.257], [1.259, 2.18, 0.257], [0.0, 4.361, 0.257], [-1.259, 2.18, 1.799], [-2.518, 4.361, 1.799], [1.259, 2.18, 1.799], [0.0, 4.361, 1.799], [0.0, 2.907, 2.313], [1.259, 0.727, 2.313], [2.518, 2.907, 2.313], [3.777, 0.727, 2.313], [-0.002, 2.902, 3.832], [1.264, 0.724, 3.868], [2.518, 2.897, 3.863], [3.772, 0.726, 3.863], [-0.0, 1.459, 4.354], [-1.252, 3.623, 4.354], [1.25, 3.624, 4.353], [2.521, 1.45, 4.413], [-0.003, 1.441, 5.882], [-1.272, 3.635, 5.882], [1.26, 3.638, 5.881], [2.516, 1.456, 6.053], [2.513, 4.356, 6.339], [-0.007, 4.318, 6.452], [1.216, 2.201, 6.455], [-1.22, 2.201, 6.459], [0.806, 2.443, 7.95], [-0.005, 3.837, 7.947], [-0.806, 2.442, 7.955], [2.516, 4.359, 8.707], [1.638, 1.957, 9.233], [2.516, 0.436, 9.235], [3.393, 1.958, 9.236], [1.662, 2.924, 10.726], [0.814, 1.452, 10.726], [-0.817, 1.452, 10.726], [-1.667, 2.924, 10.729], [0.848, 4.336, 10.727], [-0.85, 4.336, 10.729], [3.377, 0.956, 12.182], [1.654, 0.953, 12.183], [2.512, 2.447, 12.186], [-0.002, 2.904, 12.885], [0.858, 0.496, 13.599], [4.169, 0.498, 13.601], [2.512, 3.363, 13.604], [-0.821, 4.354, 15.058], [0.812, 4.355, 15.058], [0.846, 1.468, 15.062], [4.179, 1.47, 15.062], [3.363, 2.882, 15.063], [1.662, 2.882, 15.064], [-1.66, 3.862, 16.518], [1.65, 3.858, 16.519], [-0.009, 0.994, 16.522], [2.512, 1.449, 17.237], [0.854, 3.401, 17.935], [-0.868, 3.404, 17.937], [-0.008, 1.91, 17.941]]}, "structure_relaxed_in_r2scan": {"lattice_angstrom": [[5.035, 0.0, 0.0], [-2.518, 4.361, 0.0], [-0.027, -1.438, 30.191]], "species": ["B", "B", "B", "B", "B", "B", "B", "B", "B", "Y", "C", "C", "C", "C", "C", "C", "C", "C", "C", "C", "C", "C", "C", "C", "C", "C", "C", "C", "C", "C", "C", "C", "C", "C", "C", "C", "C", "C", "C", "C", "C", "C", "C", "C", "C", "C", "C", "C", "C", "C", "C", "C", "C", "C", "C", "C", "C", "C", "C", "C", "C", "C", "C", "C", "C", "C", "C", "C", "C", "C", "C", "C", "Y", "B", "B", "B", "B", "B", "B", "B", "B", "B", "B", "B", "B", "Y", "B", "B", "B", "B", "B", "B", "B", "B", "B", "B", "B", "B", "Y", "B", "B", "B"], "cartesian_positions_angstrom": [[1.723, 4.346, -10.742], [0.83, -0.016, -10.737], [3.388, 1.468, -10.729], [-0.835, 2.876, -10.73], [0.876, 2.878, -10.741], [1.69, 1.472, -10.736], [2.529, 1.018, -9.248], [-0.874, 3.845, -9.249], [0.891, 3.848, -9.252], [0.017, 1.445, -8.718], [-1.715, 3.364, -7.956], [2.526, 1.986, -7.953], [1.724, 3.367, -7.957], [-1.298, 3.607, -6.453], [1.304, 3.606, -6.454], [2.52, 1.499, -6.45], [0.001, 1.453, -6.36], [2.521, -0.004, -6.06], [0.002, 0.007, -5.882], [-1.25, 2.175, -5.878], [1.253, 2.173, -5.877], [2.52, -0.0, -4.411], [3.772, 2.182, -4.352], [2.52, 4.355, -4.357], [1.265, 2.183, -4.352], [1.262, 0.724, -3.864], [0.002, 2.91, -3.861], [3.777, 0.722, -3.862], [2.518, 2.909, -3.837], [1.259, 0.727, -2.313], [0.0, 2.907, -2.313], [3.777, 0.727, -2.313], [2.518, 2.907, -2.313], [2.518, 1.454, -1.799], [1.259, 3.634, -1.799], [0.0, 1.454, -1.799], [-1.259, 3.634, -1.799], [2.518, 1.454, -0.257], [1.259, 3.634, -0.257], [0.0, 1.454, -0.257], [-1.259, 3.634, -0.257], [-1.259, 2.18, 0.257], [-2.518, 4.361, 0.257], [1.259, 2.18, 0.257], [0.0, 4.361, 0.257], [-1.259, 2.18, 1.799], [-2.518, 4.361, 1.799], [1.259, 2.18, 1.799], [0.0, 4.361, 1.799], [0.0, 2.907, 2.313], [1.259, 0.727, 2.313], [2.518, 2.907, 2.313], [3.777, 0.727, 2.313], [0.003, 2.909, 3.842], [1.265, 0.729, 3.863], [2.524, 2.912, 3.863], [3.783, 0.728, 3.862], [0.007, 1.461, 4.359], [-1.249, 3.635, 4.361], [1.259, 3.632, 4.354], [2.523, 1.457, 4.405], [0.008, 1.449, 5.886], [-1.26, 3.645, 5.886], [1.27, 3.641, 5.88], [2.531, 1.464, 6.058], [2.522, 4.364, 6.368], [0.005, 4.324, 6.453], [1.228, 2.207, 6.454], [-1.207, 2.213, 6.456], [0.807, 2.446, 7.957], [0.004, 3.831, 7.955], [-0.792, 2.454, 7.96], [2.509, 4.37, 8.723], [1.633, 1.969, 9.259], [2.514, 0.437, 9.252], [3.4, 1.97, 9.252], [1.65, 2.937, 10.748], [0.803, 1.469, 10.747], [-0.822, 1.471, 10.741], [-1.674, 2.939, 10.735], [0.836, 4.343, 10.741], [-0.862, 4.347, 10.735], [3.377, 0.961, 12.199], [1.645, 0.961, 12.202], [2.511, 2.461, 12.202], [-0.011, 2.916, 12.899], [0.86, 0.504, 13.636], [4.166, 0.504, 13.644], [2.514, 3.368, 13.637], [-0.822, 4.367, 15.093], [0.803, 4.369, 15.102], [0.843, 1.482, 15.099], [4.173, 1.484, 15.103], [3.362, 2.892, 15.093], [1.657, 2.893, 15.099], [-1.668, 3.872, 16.552], [1.638, 3.874, 16.56], [-0.016, 1.009, 16.561], [2.509, 1.46, 17.298], [0.853, 3.417, 17.995], [-0.878, 3.416, 17.996], [-0.012, 1.917, 17.996]]}}, {"contact_face": "(311)", "contact_strains_percent": [-0.7, -4.9], "area_angstrom2": 43.9, "formula": "C160B64Y5", "electron_barrier_eV": 4.5, "hole_barrier_eV": 0.8, "interface_energy_J_per_m2": 2.95, "k_mesh": [6, 4, 1], "largest_force_eV_per_angstrom": 0.345, "relaxation_settled": true, "thickest_mixed_layer_angstrom": 0.0, "contact_atoms": 69, "contact_atoms_over_3.6_angstrom_from_the_semiconductors": 37, "structure_from_the_learned_potential": {"lattice_angstrom": [[-5.035, 0.0, 0.0], [2.518, -8.722, 0.0], [2.499, 0.231, 32.825]], "species": ["B", "B", "B", "B", "B", "B", "B", "B", "B", "B", "B", "B", "Y", "B", "B", "B", "B", "B", "B", "B", "B", "C", "C", "C", "C", "C", "C", "C", "C", "C", "C", "C", "C", "C", "C", "C", "C", "C", "C", "C", "C", "C", "C", "C", "C", "C", "C", "C", "C", "C", "C", "C", "C", "C", "C", "C", "C", "C", "C", "C", "C", "C", "C", "C", "C", "C", "C", "C", "C", "C", "C", "C", "C", "C", "C", "C", "C", "C", "C", "C", "C", "C", "C", "C", "C", "C", "C", "C", "C", "C", "C", "C", "C", "C", "C", "C", "C", "C", "C", "C", "C", "C", "C", "C", "C", "C", "C", "C", "C", "C", "C", "C", "C", "C", "C", "C", "C", "C", "C", "C", "C", "C", "C", "C", "C", "C", "C", "C", "C", "C", "C", "C", "C", "C", "C", "C", "C", "C", "C", "C", "C", "C", "C", "C", "C", "C", "C", "C", "C", "C", "C", "C", "C", "C", "C", "C", "C", "C", "C", "C", "C", "C", "C", "C", "C", "C", "C", "C", "C", "C", "C", "C", "C", "C", "C", "C", "C", "C", "C", "C", "C", "B", "B", "B", "B", "B", "B", "B", "B", "Y", "B", "B", "B", "B", "B", "B", "B", "B", "B", "B", "B", "B", "Y", "B", "B", "B", "B", "B", "B", "B", "B", "B", "B", "B", "B", "Y", "B", "B", "B", "B", "B", "B", "B", "B", "B", "B", "B", "B", "Y"], "cartesian_positions_angstrom": [[-0.864, -5.546, -14.836], [-0.109, -8.441, -14.788], [-1.816, -2.743, -14.78], [-3.536, -2.536, -14.758], [0.836, -5.447, -14.72], [1.62, -6.79, -13.899], [-1.748, -6.772, -13.903], [-0.973, -2.575, -13.326], [-4.365, -2.354, -13.267], [0.793, -8.234, -13.303], [-0.912, -8.14, -13.186], [-0.063, -5.327, -13.189], [-2.607, -4.432, -12.924], [-0.924, -0.9, -12.772], [-4.321, -0.592, -12.298], [-0.945, -6.571, -12.31], [0.803, -6.664, -12.328], [-0.088, -3.844, -12.316], [-2.563, -0.458, -11.987], [-1.755, -2.101, -11.94], [-3.447, -2.053, -11.914], [-1.252, -6.532, -10.665], [1.23, -6.551, -10.689], [-0.022, -4.25, -10.597], [0.057, -0.067, -10.544], [-2.502, -0.037, -10.473], [-2.532, -4.341, -10.461], [-1.318, -2.173, -10.419], [-3.756, -2.178, -10.388], [-2.528, -5.811, -10.156], [-0.009, -5.783, -10.134], [-1.24, -7.997, -10.067], [1.286, -8.017, -10.116], [-3.776, -3.627, -9.996], [-1.292, -3.618, -9.988], [-0.009, -1.475, -9.983], [-2.524, -1.444, -9.854], [-0.004, -5.803, -8.539], [-2.526, -5.832, -8.523], [-1.254, -7.985, -8.494], [1.278, -7.989, -8.515], [-3.785, -3.634, -8.445], [-1.266, -3.63, -8.444], [-0.012, -1.448, -8.438], [-2.524, -1.441, -8.384], [0.009, -7.258, -8.014], [-1.266, -5.097, -7.997], [1.255, -5.097, -7.994], [-2.511, -7.267, -7.988], [-1.258, -0.71, -7.935], [-0.005, -2.91, -7.94], [-3.788, -0.712, -7.934], [-2.525, -2.908, -7.923], [-1.26, -5.1, -6.44], [1.261, -5.1, -6.432], [0.003, -7.261, -6.446], [-2.51, -7.27, -6.432], [-1.256, -0.72, -6.404], [-0.0, -2.915, -6.409], [-2.52, -2.902, -6.399], [-3.78, -0.71, -6.405], [-1.257, -6.54, -5.921], [-0.004, -4.374, -5.915], [1.264, -6.549, -5.921], [-2.514, -4.362, -5.923], [-1.254, -2.182, -5.892], [0.002, -8.711, -5.902], [-5.038, 0.005, -5.899], [-3.785, -2.174, -5.897], [-1.257, -6.54, -4.374], [-0.003, -4.372, -4.368], [-2.519, -4.368, -4.379], [1.258, -6.542, -4.373], [-1.267, -2.178, -4.358], [2.516, -8.713, -4.366], [0.003, -8.718, -4.359], [-3.783, -2.177, -4.36], [-0.008, -1.448, -3.849], [1.26, -7.99, -3.846], [0.0, -5.822, -3.853], [-2.525, -1.454, -3.848], [-1.26, -7.99, -3.85], [-2.518, -5.818, -3.857], [-3.778, -3.637, -3.855], [-1.262, -3.637, -3.855], [0.0, -1.454, -2.313], [1.259, -7.995, -2.313], [0.0, -5.814, -2.313], [-2.518, -1.454, -2.313], [-1.259, -7.995, -2.313], [-2.518, -5.814, -2.313], [-3.777, -3.634, -2.313], [-1.259, -3.634, -2.313], [-3.777, -0.727, -1.799], [-2.518, -7.268, -1.799], [1.259, -5.088, -1.799], [-1.259, -0.727, -1.799], [0.0, -7.268, -1.799], [-1.259, -5.088, -1.799], [-2.518, -2.907, -1.799], [0.0, -2.907, -1.799], [-3.777, -0.727, -0.257], [-2.518, -7.268, -0.257], [1.259, -5.088, -0.257], [-1.259, -0.727, -0.257], [0.0, -7.268, -0.257], [-1.259, -5.088, -0.257], [-2.518, -2.907, -0.257], [0.0, -2.907, -0.257], [-2.518, 0.0, 0.257], [-1.259, -6.541, 0.257], [-2.518, -4.361, 0.257], [0.0, 0.0, 0.257], [1.259, -6.541, 0.257], [0.0, -4.361, 0.257], [-1.259, -2.18, 0.257], [-3.777, -2.18, 0.257], [-2.518, 0.0, 1.799], [-1.259, -6.541, 1.799], [-2.518, -4.361, 1.799], [0.0, 0.0, 1.799], [1.259, -6.541, 1.799], [0.0, -4.361, 1.799], [-1.259, -2.18, 1.799], [-3.777, -2.18, 1.799], [1.259, -7.995, 2.313], [0.0, -5.814, 2.313], [-1.259, -3.634, 2.313], [-1.259, -7.995, 2.313], [-2.518, -5.814, 2.313], [-3.777, -3.634, 2.313], [0.0, -1.454, 2.313], [-2.518, -1.454, 2.313], [1.257, -7.991, 3.841], [-0.002, -5.808, 3.855], [-1.256, -3.629, 3.863], [-1.264, -7.992, 3.84], [-2.522, -5.805, 3.853], [-3.776, -3.633, 3.865], [-0.002, -1.461, 3.842], [-2.52, -1.463, 3.851], [-0.006, -7.264, 4.349], [-1.257, -0.732, 4.353], [-2.521, -7.261, 4.346], [-3.784, -0.73, 4.359], [-1.265, -5.079, 4.376], [1.259, -5.08, 4.378], [0.003, -2.909, 4.38], [-2.514, -2.915, 4.384], [-0.004, -7.267, 5.871], [-1.257, -0.735, 5.883], [-3.777, -0.737, 5.89], [-2.517, -7.267, 5.881], [-1.263, -5.08, 5.939], [1.256, -5.085, 5.942], [0.006, -2.902, 5.94], [-2.506, -2.914, 5.953], [-2.518, -0.004, 6.343], [-5.043, -0.006, 6.39], [1.257, -6.549, 6.398], [-1.262, -6.538, 6.396], [-3.767, -2.19, 6.444], [-1.239, -2.179, 6.459], [-0.005, -4.341, 6.468], [-2.52, -4.369, 6.489], [-0.004, -8.727, 7.816], [-2.521, -8.704, 7.934], [1.234, -6.553, 7.943], [-1.254, -6.547, 7.947], [-3.747, -2.181, 8.013], [-1.229, -2.164, 8.064], [-2.531, -4.396, 8.091], [-0.015, -4.363, 8.108], [-1.24, -7.993, 8.351], [1.206, -7.997, 8.381], [-0.01, -5.837, 8.411], [-2.494, -1.413, 8.434], [0.07, -1.39, 8.511], [-2.534, -5.929, 8.548], [-3.774, -3.644, 8.614], [-1.295, -3.626, 8.642], [-0.938, -8.137, 9.872], [0.755, -8.085, 9.899], [-2.566, -1.004, 9.951], [-4.352, -0.902, 10.202], [-2.613, -6.337, 10.27], [-3.47, -3.621, 10.26], [-1.722, -3.505, 10.284], [-0.922, -0.545, 10.756], [-0.102, -5.752, 10.879], [-3.436, -2.053, 11.124], [-2.586, -4.853, 11.147], [-1.871, -7.843, 11.219], [-1.732, -1.94, 11.27], [1.528, -7.605, 11.292], [0.753, -3.407, 11.861], [-0.914, -3.396, 11.862], [-1.698, -4.74, 12.677], [-1.042, -7.656, 12.714], [0.676, -7.439, 12.746], [-2.653, -1.749, 12.748], [-3.401, -4.641, 12.789], [-0.108, -0.988, 13.144], [-0.894, -6.048, 13.392], [-2.624, -0.183, 13.494], [-3.546, -3.048, 13.48], [-1.814, -3.174, 13.46], [0.818, -5.916, 13.561], [-1.794, -7.319, 14.28], [1.576, -7.321, 14.29], [0.806, -8.721, 14.998], [-1.027, -2.911, 14.943], [0.692, -2.803, 14.958], [-0.139, -5.762, 15.025], [-0.914, -8.64, 15.092], [-2.629, -4.977, 15.391], [-0.913, -1.312, 15.699], [-0.14, -4.194, 15.759], [-1.028, -7.041, 15.841], [0.689, -7.158, 15.829], [-4.226, -1.237, 15.789], [-1.794, -2.637, 16.502], [-3.459, -2.636, 16.498], [0.818, -4.037, 17.224], [1.486, -6.913, 17.307], [-1.817, -6.784, 17.324], [-0.101, -1.053, 17.293], [-0.897, -3.909, 17.385], [-2.624, -0.248, 17.66]]}, "structure_relaxed_in_r2scan": {"lattice_angstrom": [[-5.035, 0.0, 0.0], [2.518, -8.722, 0.0], [2.527, 0.35, 32.859]], "species": ["B", "B", "B", "B", "B", "B", "B", "B", "B", "B", "B", "B", "Y", "B", "B", "B", "B", "B", "B", "B", "B", "C", "C", "C", "C", "C", "C", "C", "C", "C", "C", "C", "C", "C", "C", "C", "C", "C", "C", "C", "C", "C", "C", "C", "C", "C", "C", "C", "C", "C", "C", "C", "C", "C", "C", "C", "C", "C", "C", "C", "C", "C", "C", "C", "C", "C", "C", "C", "C", "C", "C", "C", "C", "C", "C", "C", "C", "C", "C", "C", "C", "C", "C", "C", "C", "C", "C", "C", "C", "C", "C", "C", "C", "C", "C", "C", "C", "C", "C", "C", "C", "C", "C", "C", "C", "C", "C", "C", "C", "C", "C", "C", "C", "C", "C", "C", "C", "C", "C", "C", "C", "C", "C", "C", "C", "C", "C", "C", "C", "C", "C", "C", "C", "C", "C", "C", "C", "C", "C", "C", "C", "C", "C", "C", "C", "C", "C", "C", "C", "C", "C", "C", "C", "C", "C", "C", "C", "C", "C", "C", "C", "C", "C", "C", "C", "C", "C", "C", "C", "C", "C", "C", "C", "C", "C", "C", "C", "C", "C", "C", "C", "B", "B", "B", "B", "B", "B", "B", "B", "Y", "B", "B", "B", "B", "B", "B", "B", "B", "B", "B", "B", "B", "Y", "B", "B", "B", "B", "B", "B", "B", "B", "B", "B", "B", "B", "Y", "B", "B", "B", "B", "B", "B", "B", "B", "B", "B", "B", "B", "Y"], "cartesian_positions_angstrom": [[-0.798, -5.571, -14.845], [0.002, -8.49, -14.836], [-1.675, -2.733, -14.814], [-3.418, -2.637, -14.813], [0.894, -5.497, -14.762], [1.694, -6.794, -13.901], [-1.691, -6.789, -13.896], [-0.865, -2.552, -13.321], [-4.219, -2.508, -13.316], [0.854, -8.215, -13.318], [-0.846, -8.2, -13.295], [-0.011, -5.334, -13.215], [-2.524, -4.455, -12.968], [-0.862, -0.787, -12.628], [-4.188, -0.752, -12.597], [-0.877, -6.639, -12.34], [0.85, -6.657, -12.338], [-0.008, -3.872, -12.331], [-2.521, -0.474, -12.011], [-1.684, -2.09, -11.953], [-3.378, -2.086, -11.952], [-1.253, -6.548, -10.689], [1.232, -6.54, -10.689], [-0.004, -4.265, -10.624], [-0.001, -0.052, -10.486], [-2.518, -0.045, -10.494], [-2.523, -4.331, -10.457], [-1.289, -2.171, -10.428], [-3.758, -2.169, -10.428], [-2.525, -5.813, -10.173], [-0.014, -5.786, -10.146], [-1.262, -8.011, -10.096], [1.258, -8.005, -10.103], [-3.776, -3.618, -10.01], [-1.269, -3.621, -10.011], [-0.006, -1.465, -9.985], [-2.522, -1.45, -9.874], [-0.004, -5.798, -8.55], [-2.519, -5.829, -8.526], [-1.266, -7.987, -8.498], [1.258, -7.983, -8.504], [-3.782, -3.647, -8.455], [-1.258, -3.637, -8.457], [-0.005, -1.446, -8.436], [-2.518, -1.442, -8.399], [-0.004, -7.249, -8.013], [-1.265, -5.092, -8.0], [1.259, -5.102, -7.996], [-2.522, -7.269, -7.994], [-1.257, -0.71, -7.939], [-0.0, -2.909, -7.952], [-3.785, -0.716, -7.939], [-2.522, -2.912, -7.94], [-1.263, -5.088, -6.437], [1.256, -5.092, -6.435], [-0.009, -7.265, -6.443], [-2.523, -7.264, -6.431], [-1.261, -0.719, -6.41], [-0.003, -2.905, -6.414], [-2.519, -2.91, -6.41], [-3.785, -0.717, -6.408], [-1.265, -6.534, -5.927], [-0.002, -4.362, -5.918], [1.25, -6.54, -5.928], [-2.523, -4.363, -5.912], [-1.261, -2.18, -5.896], [-0.004, -8.715, -5.909], [-5.042, 0.006, -5.903], [-3.779, -2.18, -5.899], [-1.262, -6.541, -4.376], [-0.002, -4.364, -4.37], [-2.52, -4.368, -4.366], [1.257, -6.544, -4.378], [-1.258, -2.183, -4.359], [2.516, -8.714, -4.365], [-0.004, -8.715, -4.368], [-3.777, -2.175, -4.362], [-0.002, -1.45, -3.852], [1.255, -7.992, -3.853], [-0.001, -5.816, -3.86], [-2.516, -1.45, -3.853], [-1.261, -7.99, -3.852], [-2.522, -5.818, -3.858], [-3.778, -3.632, -3.858], [-1.261, -3.638, -3.854], [0.0, -1.454, -2.313], [1.259, -7.995, -2.313], [0.0, -5.814, -2.313], [-2.518, -1.454, -2.313], [-1.259, -7.995, -2.313], [-2.518, -5.814, -2.313], [-3.777, -3.634, -2.313], [-1.259, -3.634, -2.313], [-3.777, -0.727, -1.799], [-2.518, -7.268, -1.799], [1.259, -5.088, -1.799], [-1.259, -0.727, -1.799], [0.0, -7.268, -1.799], [-1.259, -5.088, -1.799], [-2.518, -2.907, -1.799], [0.0, -2.907, -1.799], [-3.777, -0.727, -0.257], [-2.518, -7.268, -0.257], [1.259, -5.088, -0.257], [-1.259, -0.727, -0.257], [0.0, -7.268, -0.257], [-1.259, -5.088, -0.257], [-2.518, -2.907, -0.257], [0.0, -2.907, -0.257], [-2.518, 0.0, 0.257], [-1.259, -6.541, 0.257], [-2.518, -4.361, 0.257], [0.0, 0.0, 0.257], [1.259, -6.541, 0.257], [0.0, -4.361, 0.257], [-1.259, -2.18, 0.257], [-3.777, -2.18, 0.257], [-2.518, 0.0, 1.799], [-1.259, -6.541, 1.799], [-2.518, -4.361, 1.799], [0.0, 0.0, 1.799], [1.259, -6.541, 1.799], [0.0, -4.361, 1.799], [-1.259, -2.18, 1.799], [-3.777, -2.18, 1.799], [1.259, -7.995, 2.313], [0.0, -5.814, 2.313], [-1.259, -3.634, 2.313], [-1.259, -7.995, 2.313], [-2.518, -5.814, 2.313], [-3.777, -3.634, 2.313], [0.0, -1.454, 2.313], [-2.518, -1.454, 2.313], [1.258, -7.996, 3.848], [-0.002, -5.801, 3.86], [-1.264, -3.638, 3.864], [-1.263, -7.995, 3.85], [-2.522, -5.808, 3.862], [-3.779, -3.637, 3.864], [-0.002, -1.469, 3.85], [-2.519, -1.46, 3.851], [-0.001, -7.257, 4.347], [-1.256, -0.737, 4.35], [-2.521, -7.263, 4.359], [-3.782, -0.74, 4.356], [-1.263, -5.08, 4.381], [1.258, -5.078, 4.384], [-0.003, -2.921, 4.379], [-2.521, -2.91, 4.382], [-0.006, -7.266, 5.875], [-1.259, -0.738, 5.879], [-3.785, -0.735, 5.887], [-2.526, -7.265, 5.896], [-1.265, -5.084, 5.943], [1.25, -5.085, 5.947], [-0.005, -2.905, 5.942], [-2.521, -2.917, 5.954], [-2.519, -0.009, 6.346], [-5.042, -0.007, 6.382], [1.252, -6.539, 6.403], [-1.265, -6.54, 6.399], [-3.785, -2.186, 6.444], [-1.258, -2.184, 6.446], [-0.008, -4.347, 6.465], [-2.523, -4.369, 6.486], [-0.003, -8.723, 7.82], [-2.529, -8.713, 7.931], [1.246, -6.555, 7.957], [-1.262, -6.556, 7.952], [-3.779, -2.173, 8.043], [-1.262, -2.168, 8.044], [-2.524, -4.394, 8.084], [-0.007, -4.361, 8.114], [-1.244, -8.006, 8.366], [1.229, -8.002, 8.377], [-0.008, -5.843, 8.395], [-2.522, -1.409, 8.434], [-0.0, -1.406, 8.426], [-2.524, -5.91, 8.566], [-3.764, -3.638, 8.628], [-1.285, -3.632, 8.626], [-0.864, -8.088, 9.892], [0.829, -8.092, 9.897], [-2.52, -0.984, 9.951], [-4.188, -0.702, 10.541], [-2.525, -6.308, 10.272], [-3.39, -3.537, 10.28], [-1.662, -3.523, 10.275], [-0.862, -0.669, 10.566], [-0.006, -5.725, 10.91], [-3.36, -1.976, 11.239], [-2.526, -4.843, 11.155], [-1.703, -7.668, 11.258], [-1.66, -1.966, 11.254], [1.65, -7.626, 11.262], [0.832, -3.387, 11.839], [-0.818, -3.383, 11.836], [-1.615, -4.68, 12.698], [-0.9, -7.541, 12.758], [0.843, -7.442, 12.754], [-2.508, -1.688, 12.774], [-3.307, -4.602, 12.789], [0.008, -0.914, 13.058], [-0.8, -5.958, 13.45], [-2.507, -0.114, 13.505], [-3.443, -2.982, 13.445], [-1.689, -3.103, 13.452], [0.927, -5.894, 13.54], [-1.67, -7.259, 14.309], [1.708, -7.254, 14.308], [0.935, -8.651, 14.999], [-0.896, -2.854, 14.944], [0.812, -2.731, 14.937], [0.015, -5.693, 15.031], [-0.78, -8.582, 15.11], [-2.499, -4.912, 15.401], [-0.78, -1.242, 15.686], [0.015, -4.134, 15.768], [-0.894, -6.973, 15.858], [0.811, -7.096, 15.864], [-4.101, -1.173, 15.797], [-1.666, -2.558, 16.493], [-3.324, -2.567, 16.493], [0.93, -3.929, 17.258], [1.598, -6.843, 17.354], [-1.683, -6.726, 17.348], [0.012, -0.99, 17.293], [-0.797, -3.867, 17.347], [-2.508, -0.19, 17.74]]}}, {"contact_face": "(111)", "contact_strains_percent": [-4.9, -4.9], "area_angstrom2": 22.0, "formula": "C75B39Y4", "electron_barrier_eV": 4.28, "hole_barrier_eV": 1.02, "interface_energy_J_per_m2": 2.29, "rough_electron_barriers_at_the_semiconductors_upper_and_lower_faces_from_the_field_in_its_middle_eV": [4.18, 4.37], "k_mesh": [6, 6, 1], "largest_force_eV_per_angstrom": 0.305, "relaxation_settled": true, "thickest_mixed_layer_angstrom": 0.0, "contact_atoms": 43, "contact_atoms_over_3.6_angstrom_from_the_semiconductors": 26, "structure_from_the_learned_potential": {"lattice_angstrom": [[5.035, 0.0, 0.0], [-2.518, 4.361, 0.0], [-1.257, 2.155, 34.469]], "species": ["B", "B", "B", "B", "B", "B", "B", "B", "B", "Y", "C", "C", "C", "C", "C", "C", "C", "C", "C", "C", "C", "C", "C", "C", "C", "C", "C", "C", "C", "C", "C", "C", "C", "C", "C", "C", "C", "C", "C", "C", "C", "C", "C", "C", "C", "C", "C", "C", "C", "C", "C", "C", "C", "C", "C", "C", "C", "C", "C", "C", "C", "C", "C", "C", "C", "C", "C", "C", "C", "C", "C", "C", "C", "C", "C", "C", "C", "C", "C", "C", "C", "C", "C", "C", "C", "B", "B", "B", "Y", "B", "B", "B", "B", "B", "B", "B", "B", "B", "B", "B", "B", "Y", "B", "B", "B", "B", "B", "B", "B", "B", "B", "B", "B", "B", "Y", "B", "B", "B"], "cartesian_positions_angstrom": [[3.361, 2.888, -12.785], [4.178, 1.474, -12.788], [0.852, 1.474, -12.785], [1.666, 2.888, -12.783], [0.812, 4.366, -12.779], [1.699, 0.004, -12.779], [2.515, 3.353, -11.287], [4.155, 0.513, -11.286], [0.874, 0.509, -11.281], [-0.002, 2.912, -10.795], [1.714, 0.996, -9.998], [3.326, 0.988, -9.994], [2.521, 2.388, -9.999], [2.528, 2.864, -8.509], [3.738, 0.75, -8.506], [1.296, 0.753, -8.506], [0.0, 2.913, -8.458], [-1.244, 3.631, -8.018], [-0.006, 1.473, -8.021], [1.254, 3.624, -8.024], [2.519, 1.456, -7.882], [-1.258, 3.642, -6.438], [0.002, 1.44, -6.439], [1.274, 3.638, -6.437], [2.52, 1.453, -6.389], [0.01, -0.001, -5.912], [0.006, 4.354, -5.909], [1.253, 2.18, -5.914], [-1.246, 2.184, -5.912], [1.259, 2.184, -4.372], [-1.253, 2.186, -4.367], [0.006, 4.357, -4.368], [2.526, 4.362, -4.369], [1.266, 0.726, -3.853], [0.002, 2.906, -3.849], [3.784, 0.73, -3.865], [2.522, 2.909, -3.858], [1.259, 0.727, -2.313], [0.0, 2.907, -2.313], [3.777, 0.727, -2.313], [2.518, 2.907, -2.313], [2.518, 1.454, -1.799], [1.259, 3.634, -1.799], [0.0, 1.454, -1.799], [-1.259, 3.634, -1.799], [2.518, 1.454, -0.257], [1.259, 3.634, -0.257], [0.0, 1.454, -0.257], [-1.259, 3.634, -0.257], [-1.259, 2.18, 0.257], [-2.518, 4.361, 0.257], [1.259, 2.18, 0.257], [0.0, 4.361, 0.257], [-1.259, 2.18, 1.799], [-2.518, 4.361, 1.799], [1.259, 2.18, 1.799], [0.0, 4.361, 1.799], [0.0, 2.907, 2.313], [1.259, 0.727, 2.313], [2.518, 2.907, 2.313], [3.777, 0.727, 2.313], [0.0, 2.909, 3.861], [1.256, 0.727, 3.855], [2.518, 2.907, 3.858], [3.776, 0.725, 3.861], [1.261, 3.634, 4.37], [2.513, 1.452, 4.375], [-0.001, 1.454, 4.372], [-1.262, 3.636, 4.371], [1.254, 3.632, 5.918], [2.506, 1.448, 5.921], [-0.002, 1.452, 5.916], [-1.262, 3.641, 5.917], [3.769, 2.18, 6.415], [5.024, -0.005, 6.426], [1.252, 2.186, 6.43], [0.001, 4.354, 6.431], [-1.266, 2.182, 7.933], [1.252, 2.177, 8.021], [2.512, 0.0, 8.023], [-0.008, 0.005, 8.017], [1.25, 0.724, 8.393], [-0.021, 2.897, 8.52], [3.773, 0.747, 8.516], [2.525, 2.905, 8.51], [-0.395, 2.683, 10.111], [3.772, 1.175, 10.104], [2.901, 2.681, 10.101], [1.256, 0.72, 10.863], [3.777, 0.269, 11.525], [0.389, 3.13, 11.54], [2.129, 3.128, 11.539], [2.923, 0.719, 12.999], [2.106, 2.137, 13.0], [0.41, 2.14, 13.003], [-0.408, 0.722, 13.004], [-0.443, 3.606, 13.023], [-2.08, 3.605, 13.028], [1.262, 2.624, 14.463], [0.397, 4.122, 14.474], [2.119, 4.125, 14.48], [3.777, 2.161, 15.183], [1.262, 1.71, 15.886], [2.125, 0.217, 15.896], [0.395, 0.219, 15.901], [0.404, 2.175, 17.342], [-0.412, 3.588, 17.345], [2.109, 2.177, 17.35], [2.924, 3.59, 17.351], [4.589, 0.699, 17.364], [2.958, 0.699, 17.365], [-1.256, 4.075, 18.805], [0.399, 1.211, 18.81], [2.122, 1.211, 18.816], [1.26, 3.613, 19.528], [-1.257, 3.158, 20.222], [-0.395, 1.666, 20.228], [2.916, 1.666, 20.233]]}, "structure_relaxed_in_r2scan": {"lattice_angstrom": [[5.035, 0.0, 0.0], [-2.518, 4.361, 0.0], [-1.246, 2.173, 34.536]], "species": ["B", "B", "B", "B", "B", "B", "B", "B", "B", "Y", "C", "C", "C", "C", "C", "C", "C", "C", "C", "C", "C", "C", "C", "C", "C", "C", "C", "C", "C", "C", "C", "C", "C", "C", "C", "C", "C", "C", "C", "C", "C", "C", "C", "C", "C", "C", "C", "C", "C", "C", "C", "C", "C", "C", "C", "C", "C", "C", "C", "C", "C", "C", "C", "C", "C", "C", "C", "C", "C", "C", "C", "C", "C", "C", "C", "C", "C", "C", "C", "C", "C", "C", "C", "C", "C", "B", "B", "B", "Y", "B", "B", "B", "B", "B", "B", "B", "B", "B", "B", "B", "B", "Y", "B", "B", "B", "B", "B", "B", "B", "B", "B", "B", "B", "B", "Y", "B", "B", "B"], "cartesian_positions_angstrom": [[3.357, 2.882, -12.77], [4.168, 1.476, -12.78], [0.845, 1.474, -12.778], [1.661, 2.886, -12.778], [0.803, 4.369, -12.781], [1.697, 0.008, -12.77], [2.514, 3.338, -11.282], [4.15, 0.507, -11.288], [0.881, 0.509, -11.281], [-0.009, 2.908, -10.776], [1.712, 0.99, -9.982], [3.318, 0.988, -9.992], [2.513, 2.376, -9.986], [2.508, 2.858, -8.492], [3.73, 0.751, -8.496], [1.292, 0.742, -8.487], [-0.008, 2.906, -8.451], [-1.262, 3.622, -8.012], [-0.007, 1.46, -8.021], [1.242, 3.632, -8.02], [2.511, 1.45, -7.864], [-1.276, 3.641, -6.432], [-0.006, 1.449, -6.44], [1.258, 3.639, -6.44], [2.511, 1.457, -6.378], [-0.012, 0.004, -5.913], [-0.007, 4.356, -5.909], [1.245, 2.187, -5.909], [-1.259, 2.185, -5.903], [1.254, 2.184, -4.366], [-1.259, 2.188, -4.359], [-0.009, 4.359, -4.365], [2.51, 4.365, -4.369], [1.249, 0.729, -3.856], [-0.0, 2.91, -3.851], [3.769, 0.728, -3.857], [2.511, 2.914, -3.855], [1.259, 0.727, -2.313], [0.0, 2.907, -2.313], [3.777, 0.727, -2.313], [2.518, 2.907, -2.313], [2.518, 1.454, -1.799], [1.259, 3.634, -1.799], [0.0, 1.454, -1.799], [-1.259, 3.634, -1.799], [2.518, 1.454, -0.257], [1.259, 3.634, -0.257], [0.0, 1.454, -0.257], [-1.259, 3.634, -0.257], [-1.259, 2.18, 0.257], [-2.518, 4.361, 0.257], [1.259, 2.18, 0.257], [0.0, 4.361, 0.257], [-1.259, 2.18, 1.799], [-2.518, 4.361, 1.799], [1.259, 2.18, 1.799], [0.0, 4.361, 1.799], [0.0, 2.907, 2.313], [1.259, 0.727, 2.313], [2.518, 2.907, 2.313], [3.777, 0.727, 2.313], [-0.008, 2.9, 3.859], [1.254, 0.721, 3.853], [2.513, 2.902, 3.859], [3.774, 0.724, 3.858], [1.251, 3.63, 4.361], [2.512, 1.447, 4.365], [-0.001, 1.447, 4.367], [-1.264, 3.632, 4.367], [1.26, 3.628, 5.926], [2.52, 1.451, 5.913], [0.002, 1.447, 5.915], [-1.258, 3.63, 5.915], [3.78, 2.176, 6.41], [5.037, -0.005, 6.414], [1.26, 2.173, 6.414], [0.0, 4.358, 6.41], [-1.259, 2.179, 7.923], [1.256, 2.184, 8.025], [2.517, -0.006, 8.02], [-0.01, -0.004, 8.024], [1.254, 0.725, 8.321], [-0.025, 2.893, 8.51], [3.77, 0.752, 8.508], [2.539, 2.892, 8.51], [-0.381, 2.682, 10.108], [3.776, 1.16, 10.107], [2.892, 2.685, 10.111], [1.259, 0.721, 10.918], [3.772, 0.268, 11.547], [0.391, 3.133, 11.545], [2.126, 3.129, 11.56], [2.941, 0.733, 13.042], [2.124, 2.148, 13.038], [0.433, 2.142, 13.006], [-0.384, 0.728, 13.007], [-0.426, 3.621, 13.041], [-2.06, 3.621, 13.037], [1.252, 2.632, 14.491], [0.396, 4.129, 14.511], [2.12, 4.133, 14.49], [3.788, 2.17, 15.19], [1.249, 1.721, 15.935], [2.123, 0.225, 15.962], [0.39, 0.23, 15.935], [0.436, 2.186, 17.417], [-0.378, 3.595, 17.42], [2.145, 2.176, 17.371], [2.96, 3.588, 17.371], [4.615, 0.702, 17.418], [2.988, 0.702, 17.422], [-1.259, 4.079, 18.859], [0.404, 1.217, 18.874], [2.129, 1.225, 18.86], [1.266, 3.626, 19.605], [-1.261, 3.175, 20.294], [-0.394, 1.677, 20.312], [2.911, 1.679, 20.293]]}}, {"contact_face": "(311)", "contact_strains_percent": [-0.7, -4.9], "area_angstrom2": 43.9, "formula": "C162B72Y6", "electron_barrier_eV": 4.58, "hole_barrier_eV": 0.71, "interface_energy_J_per_m2": 3.37, "rough_electron_barriers_at_the_semiconductors_upper_and_lower_faces_from_the_field_in_its_middle_eV": [4.71, 4.46], "k_mesh": [6, 4, 1], "largest_force_eV_per_angstrom": 0.225, "relaxation_settled": true, "thickest_mixed_layer_angstrom": 0.9, "contact_atoms": 78, "contact_atoms_over_3.6_angstrom_from_the_semiconductors": 42, "structure_from_the_learned_potential": {"lattice_angstrom": [[-5.035, 0.0, 0.0], [2.518, -8.722, 0.0], [-1.013, -1.343, 34.925]], "species": ["B", "B", "B", "B", "B", "B", "B", "B", "B", "B", "B", "B", "Y", "C", "B", "B", "B", "B", "B", "B", "B", "C", "C", "C", "C", "C", "C", "C", "C", "C", "C", "C", "C", "C", "C", "C", "C", "C", "C", "C", "C", "C", "C", "C", "C", "C", "C", "C", "C", "C", "C", "C", "C", "C", "C", "C", "C", "C", "C", "C", "C", "C", "C", "C", "C", "C", "C", "C", "C", "C", "C", "C", "C", "C", "C", "C", "C", "C", "C", "C", "C", "C", "C", "C", "C", "C", "C", "C", "C", "C", "C", "C", "C", "C", "C", "C", "C", "C", "C", "C", "C", "C", "C", "C", "C", "C", "C", "C", "C", "C", "C", "C", "C", "C", "C", "C", "C", "C", "C", "C", "C", "C", "C", "C", "C", "C", "C", "C", "C", "C", "C", "C", "C", "C", "C", "C", "C", "C", "C", "C", "C", "C", "C", "C", "C", "C", "C", "C", "C", "C", "C", "C", "C", "C", "C", "C", "C", "C", "C", "C", "C", "C", "C", "C", "C", "C", "C", "C", "C", "C", "C", "C", "C", "C", "C", "C", "C", "C", "C", "C", "C", "C", "B", "B", "B", "B", "B", "B", "Y", "B", "B", "B", "B", "B", "B", "B", "B", "B", "B", "B", "Y", "B", "B", "B", "B", "B", "B", "B", "B", "B", "B", "B", "B", "Y", "B", "B", "B", "B", "B", "B", "B", "B", "B", "B", "B", "B", "Y", "B", "B", "B", "B", "B", "B", "B", "B", "B", "B", "B", "B", "Y"], "cartesian_positions_angstrom": [[-3.155, -3.09, -14.834], [-0.718, -6.079, -14.848], [-2.207, -0.223, -14.759], [1.01, -5.922, -14.772], [-1.456, -3.201, -14.718], [-4.055, -1.875, -13.901], [-0.688, -1.853, -13.901], [-1.556, -6.326, -13.424], [-3.204, -0.443, -13.313], [-3.22, -6.07, -13.28], [-2.424, -3.347, -13.202], [-1.484, -0.514, -13.105], [0.094, -4.265, -12.939], [-1.477, -7.883, -12.782], [-3.313, -2.052, -12.329], [-2.468, -4.8, -12.301], [-1.552, -2.114, -12.291], [2.153, -8.235, -12.112], [0.048, -8.263, -11.979], [1.002, -6.692, -11.974], [-0.749, -6.673, -11.97], [-3.747, -2.149, -10.684], [-1.259, -2.171, -10.65], [-2.49, -4.456, -10.632], [2.448, -8.652, -10.53], [0.01, -4.384, -10.476], [-0.021, -8.689, -10.459], [-1.22, -6.548, -10.457], [1.249, -6.537, -10.418], [-0.002, -1.435, -10.152], [-3.76, -3.654, -10.144], [-1.245, -3.654, -10.12], [-2.518, -1.444, -10.059], [-2.5, -5.839, -9.996], [-1.284, -7.986, -9.968], [0.006, -5.794, -9.931], [1.229, -7.974, -9.907], [0.004, -1.457, -8.532], [-3.756, -3.63, -8.515], [-1.268, -3.635, -8.511], [-2.518, -1.456, -8.498], [-2.507, -5.815, -8.448], [-1.271, -7.995, -8.443], [0.007, -5.806, -8.416], [1.249, -7.993, -8.415], [0.006, -2.909, -8.017], [-2.514, -2.904, -7.99], [-1.256, -0.736, -7.968], [-3.782, -0.733, -7.975], [1.272, -5.076, -7.952], [-1.256, -5.079, -7.948], [-0.008, -7.267, -7.919], [-2.52, -7.271, -7.925], [0.003, -2.906, -6.44], [-2.51, -2.903, -6.43], [-1.253, -0.73, -6.42], [-3.777, -0.736, -6.425], [1.266, -5.08, -6.41], [-1.258, -5.076, -6.41], [-0.001, -7.265, -6.399], [-2.516, -7.268, -6.4], [-3.774, -2.183, -5.913], [-1.253, -2.176, -5.914], [-2.52, -0.002, -5.91], [0.006, -0.006, -5.9], [-2.515, -4.351, -5.902], [0.004, -4.355, -5.905], [1.264, -6.54, -5.892], [-1.259, -6.537, -5.894], [-1.256, -2.182, -4.368], [-5.03, -0.005, -4.362], [-3.776, -2.182, -4.365], [-2.514, -0.005, -4.369], [-2.52, -4.357, -4.361], [0.001, -4.358, -4.359], [-1.262, -6.542, -4.359], [1.258, -6.545, -4.358], [0.002, -1.457, -3.855], [1.263, -8.002, -3.853], [-0.0, -5.817, -3.849], [-2.516, -1.456, -3.856], [-1.254, -7.999, -3.852], [-2.521, -5.813, -3.849], [-3.777, -3.63, -3.85], [-1.26, -3.632, -3.852], [0.0, -1.454, -2.313], [1.259, -7.995, -2.313], [0.0, -5.814, -2.313], [-2.518, -1.454, -2.313], [-1.259, -7.995, -2.313], [-2.518, -5.814, -2.313], [-3.777, -3.634, -2.313], [-1.259, -3.634, -2.313], [-3.777, -0.727, -1.799], [-2.518, -7.268, -1.799], [1.259, -5.088, -1.799], [-1.259, -0.727, -1.799], [0.0, -7.268, -1.799], [-1.259, -5.088, -1.799], [-2.518, -2.907, -1.799], [0.0, -2.907, -1.799], [-3.777, -0.727, -0.257], [-2.518, -7.268, -0.257], [1.259, -5.088, -0.257], [-1.259, -0.727, -0.257], [0.0, -7.268, -0.257], [-1.259, -5.088, -0.257], [-2.518, -2.907, -0.257], [0.0, -2.907, -0.257], [-2.518, 0.0, 0.257], [-1.259, -6.541, 0.257], [-2.518, -4.361, 0.257], [0.0, 0.0, 0.257], [1.259, -6.541, 0.257], [0.0, -4.361, 0.257], [-1.259, -2.18, 0.257], [-3.777, -2.18, 0.257], [-2.518, 0.0, 1.799], [-1.259, -6.541, 1.799], [-2.518, -4.361, 1.799], [0.0, 0.0, 1.799], [1.259, -6.541, 1.799], [0.0, -4.361, 1.799], [-1.259, -2.18, 1.799], [-3.777, -2.18, 1.799], [1.259, -7.995, 2.313], [0.0, -5.814, 2.313], [-1.259, -3.634, 2.313], [-1.259, -7.995, 2.313], [-2.518, -5.814, 2.313], [-3.777, -3.634, 2.313], [0.0, -1.454, 2.313], [-2.518, -1.454, 2.313], [1.254, -8.001, 3.86], [-0.002, -5.813, 3.843], [-1.258, -3.625, 3.852], [-1.262, -7.997, 3.852], [-2.516, -5.81, 3.842], [-3.776, -3.625, 3.852], [-0.005, -1.452, 3.861], [-2.513, -1.45, 3.858], [1.255, -5.083, 4.353], [-1.257, -5.085, 4.349], [-0.008, -7.269, 4.368], [-2.515, -2.894, 4.37], [-2.522, -7.267, 4.37], [-3.779, -0.73, 4.371], [0.002, -2.9, 4.377], [-1.258, -0.73, 4.387], [1.26, -5.086, 5.882], [-1.25, -5.086, 5.869], [-0.009, -7.273, 5.912], [-2.502, -2.896, 5.914], [-2.517, -7.27, 5.917], [-3.772, -0.728, 5.926], [0.007, -2.909, 5.931], [-1.246, -0.734, 5.955], [-2.502, -4.357, 6.362], [1.246, -6.539, 6.393], [-0.002, -4.37, 6.404], [-1.266, -6.527, 6.405], [-2.52, -0.01, 6.445], [-3.764, -2.176, 6.436], [-5.016, 0.0, 6.451], [-1.238, -2.186, 6.483], [-2.516, -4.366, 7.84], [1.236, -6.553, 7.936], [-1.275, -6.518, 7.943], [0.0, -4.384, 7.944], [-3.744, -2.196, 7.994], [0.012, -8.72, 8.032], [-2.496, -8.706, 8.047], [-1.218, -2.206, 8.113], [-2.568, -5.774, 8.4], [1.265, -7.981, 8.405], [-3.753, -3.679, 8.399], [-0.012, -5.809, 8.459], [-1.264, -3.723, 8.505], [-1.234, -7.916, 8.536], [-2.489, -1.489, 8.567], [0.076, -1.452, 8.607], [-2.757, -5.458, 9.85], [-3.602, -4.114, 9.918], [-0.154, -5.966, 10.076], [-1.622, -4.235, 10.095], [-0.912, -7.522, 10.142], [-2.75, -1.595, 10.197], [-4.473, -1.431, 10.209], [1.646, -7.95, 10.781], [-1.702, -5.974, 10.88], [-4.062, -2.901, 10.971], [-3.382, -0.182, 11.061], [-2.384, -3.054, 11.09], [-1.75, -1.583, 11.753], [-0.085, -1.641, 11.773], [-2.372, -6.139, 12.475], [-3.338, -3.255, 12.581], [-2.513, -0.304, 12.605], [0.961, -6.241, 12.536], [-4.218, -0.357, 12.634], [-0.829, -4.037, 12.899], [-3.366, -4.844, 13.283], [-2.476, -7.721, 13.314], [-4.319, -1.982, 13.318], [0.811, -7.751, 13.328], [-2.587, -1.862, 13.37], [0.054, -6.324, 14.017], [-1.603, -6.35, 14.037], [-2.402, -4.989, 14.793], [-1.767, -2.088, 14.835], [-0.054, -2.269, 14.802], [1.721, -7.997, 14.856], [0.928, -5.086, 14.921], [-3.338, -0.034, 15.222], [-1.608, -3.691, 15.511], [-0.782, -0.834, 15.605], [-2.495, -6.573, 15.566], [0.809, -6.7, 15.593], [0.105, -3.798, 15.636], [-2.53, -2.416, 16.379], [-4.199, -2.399, 16.381], [0.086, -1.006, 17.131], [-1.72, -6.834, 17.043], [-0.005, -6.941, 17.055], [-0.819, -3.97, 17.122], [-1.635, -1.1, 17.177], [-3.34, -4.762, 17.489], [-1.635, -8.43, 17.855], [-0.834, -5.546, 17.854], [-0.044, -2.554, 17.958], [-1.76, -2.713, 17.924], [0.092, -8.504, 17.871], [-2.512, -7.071, 18.565], [0.861, -7.103, 18.599], [0.082, -5.717, 19.341], [0.759, -2.804, 19.455], [-2.552, -2.997, 19.403], [-3.25, 0.018, 19.41], [-1.637, -5.81, 19.451], [-0.81, -0.755, 19.778]]}, "structure_relaxed_in_r2scan": {"lattice_angstrom": [[-5.035, 0.0, 0.0], [2.518, -8.722, 0.0], [-0.952, -1.323, 34.973]], "species": ["B", "B", "B", "B", "B", "B", "B", "B", "B", "B", "B", "B", "Y", "C", "B", "B", "B", "B", "B", "B", "B", "C", "C", "C", "C", "C", "C", "C", "C", "C", "C", "C", "C", "C", "C", "C", "C", "C", "C", "C", "C", "C", "C", "C", "C", "C", "C", "C", "C", "C", "C", "C", "C", "C", "C", "C", "C", "C", "C", "C", "C", "C", "C", "C", "C", "C", "C", "C", "C", "C", "C", "C", "C", "C", "C", "C", "C", "C", "C", "C", "C", "C", "C", "C", "C", "C", "C", "C", "C", "C", "C", "C", "C", "C", "C", "C", "C", "C", "C", "C", "C", "C", "C", "C", "C", "C", "C", "C", "C", "C", "C", "C", "C", "C", "C", "C", "C", "C", "C", "C", "C", "C", "C", "C", "C", "C", "C", "C", "C", "C", "C", "C", "C", "C", "C", "C", "C", "C", "C", "C", "C", "C", "C", "C", "C", "C", "C", "C", "C", "C", "C", "C", "C", "C", "C", "C", "C", "C", "C", "C", "C", "C", "C", "C", "C", "C", "C", "C", "C", "C", "C", "C", "C", "C", "C", "C", "C", "C", "C", "C", "C", "C", "B", "B", "B", "B", "B", "B", "Y", "B", "B", "B", "B", "B", "B", "B", "B", "B", "B", "B", "Y", "B", "B", "B", "B", "B", "B", "B", "B", "B", "B", "B", "B", "Y", "B", "B", "B", "B", "B", "B", "B", "B", "B", "B", "B", "B", "Y", "B", "B", "B", "B", "B", "B", "B", "B", "B", "B", "B", "B", "Y"], "cartesian_positions_angstrom": [[-3.217, -3.106, -14.799], [-0.7, -6.006, -14.855], [-2.253, -0.2, -14.801], [1.044, -5.99, -14.789], [-1.509, -3.163, -14.781], [-4.092, -1.84, -13.92], [-0.708, -1.846, -13.899], [-1.535, -6.244, -13.416], [-3.232, -0.397, -13.356], [-3.227, -6.119, -13.28], [-2.395, -3.377, -13.219], [-1.536, -0.526, -13.119], [0.112, -4.233, -12.988], [-1.516, -7.835, -12.833], [-3.274, -2.013, -12.364], [-2.418, -4.833, -12.338], [-1.542, -2.128, -12.32], [2.106, -8.185, -12.147], [0.082, -8.241, -11.983], [0.988, -6.666, -11.952], [-0.761, -6.684, -11.968], [-3.74, -2.144, -10.709], [-1.251, -2.175, -10.671], [-2.488, -4.458, -10.653], [2.453, -8.643, -10.55], [0.011, -4.385, -10.424], [-0.014, -8.681, -10.477], [-1.226, -6.545, -10.457], [1.25, -6.534, -10.413], [0.003, -1.43, -10.176], [-3.757, -3.651, -10.188], [-1.249, -3.653, -10.139], [-2.507, -1.438, -10.083], [-2.502, -5.832, -10.004], [-1.286, -7.982, -9.975], [0.008, -5.798, -9.926], [1.233, -7.973, -9.912], [0.003, -1.451, -8.548], [-3.765, -3.628, -8.511], [-1.263, -3.635, -8.505], [-2.517, -1.458, -8.517], [-2.512, -5.81, -8.46], [-1.276, -7.999, -8.45], [0.001, -5.808, -8.409], [1.252, -7.994, -8.424], [0.001, -2.903, -8.028], [-2.515, -2.902, -8.006], [-1.258, -0.736, -7.982], [-3.78, -0.736, -7.99], [1.265, -5.073, -7.963], [-1.26, -5.079, -7.953], [-0.012, -7.27, -7.926], [-2.522, -7.265, -7.931], [0.001, -2.907, -6.444], [-2.515, -2.906, -6.434], [-1.258, -0.732, -6.434], [-3.779, -0.737, -6.437], [1.262, -5.079, -6.414], [-1.261, -5.077, -6.41], [-0.007, -7.268, -6.402], [-2.518, -7.269, -6.406], [-3.777, -2.184, -5.924], [-1.256, -2.177, -5.924], [-2.522, -0.006, -5.914], [0.002, -0.008, -5.911], [-2.52, -4.353, -5.908], [0.001, -4.355, -5.911], [1.258, -6.54, -5.903], [-1.262, -6.538, -5.896], [-1.256, -2.185, -4.372], [-5.034, -0.004, -4.37], [-3.778, -2.178, -4.372], [-2.519, -0.007, -4.371], [-2.519, -4.359, -4.365], [0.002, -4.354, -4.362], [-1.26, -6.54, -4.361], [1.256, -6.543, -4.366], [-0.002, -1.453, -3.857], [1.258, -8.0, -3.856], [-0.0, -5.812, -3.853], [-2.516, -1.457, -3.858], [-1.258, -7.998, -3.855], [-2.521, -5.815, -3.852], [-3.774, -3.628, -3.856], [-1.261, -3.634, -3.855], [0.0, -1.454, -2.313], [1.259, -7.995, -2.313], [0.0, -5.814, -2.313], [-2.518, -1.454, -2.313], [-1.259, -7.995, -2.313], [-2.518, -5.814, -2.313], [-3.777, -3.634, -2.313], [-1.259, -3.634, -2.313], [-3.777, -0.727, -1.799], [-2.518, -7.268, -1.799], [1.259, -5.088, -1.799], [-1.259, -0.727, -1.799], [0.0, -7.268, -1.799], [-1.259, -5.088, -1.799], [-2.518, -2.907, -1.799], [0.0, -2.907, -1.799], [-3.777, -0.727, -0.257], [-2.518, -7.268, -0.257], [1.259, -5.088, -0.257], [-1.259, -0.727, -0.257], [0.0, -7.268, -0.257], [-1.259, -5.088, -0.257], [-2.518, -2.907, -0.257], [0.0, -2.907, -0.257], [-2.518, 0.0, 0.257], [-1.259, -6.541, 0.257], [-2.518, -4.361, 0.257], [0.0, 0.0, 0.257], [1.259, -6.541, 0.257], [0.0, -4.361, 0.257], [-1.259, -2.18, 0.257], [-3.777, -2.18, 0.257], [-2.518, 0.0, 1.799], [-1.259, -6.541, 1.799], [-2.518, -4.361, 1.799], [0.0, 0.0, 1.799], [1.259, -6.541, 1.799], [0.0, -4.361, 1.799], [-1.259, -2.18, 1.799], [-3.777, -2.18, 1.799], [1.259, -7.995, 2.313], [0.0, -5.814, 2.313], [-1.259, -3.634, 2.313], [-1.259, -7.995, 2.313], [-2.518, -5.814, 2.313], [-3.777, -3.634, 2.313], [0.0, -1.454, 2.313], [-2.518, -1.454, 2.313], [1.257, -8.002, 3.863], [-0.003, -5.816, 3.845], [-1.258, -3.632, 3.853], [-1.26, -8.001, 3.858], [-2.522, -5.817, 3.848], [-3.776, -3.626, 3.857], [0.003, -1.453, 3.864], [-2.516, -1.453, 3.862], [1.253, -5.086, 4.35], [-1.261, -5.091, 4.352], [-0.005, -7.273, 4.367], [-2.511, -2.897, 4.377], [-2.521, -7.274, 4.367], [-3.775, -0.728, 4.38], [-0.002, -2.902, 4.375], [-1.256, -0.734, 4.387], [1.251, -5.084, 5.878], [-1.26, -5.09, 5.874], [-0.005, -7.272, 5.913], [-2.507, -2.897, 5.923], [-2.522, -7.273, 5.918], [-3.773, -0.737, 5.942], [0.002, -2.909, 5.927], [-1.252, -0.73, 5.961], [-2.515, -4.358, 6.366], [1.247, -6.537, 6.391], [-0.01, -4.368, 6.399], [-1.267, -6.535, 6.41], [-2.522, -0.008, 6.445], [-3.773, -2.186, 6.455], [-5.024, -0.0, 6.452], [-1.238, -2.186, 6.484], [-2.526, -4.369, 7.851], [1.229, -6.544, 7.946], [-1.275, -6.512, 7.949], [-0.014, -4.383, 7.93], [-3.752, -2.203, 8.015], [-0.001, -8.72, 8.034], [-2.5, -8.696, 8.079], [-1.226, -2.206, 8.109], [-2.566, -5.78, 8.405], [1.242, -7.978, 8.378], [-3.778, -3.689, 8.414], [-0.015, -5.806, 8.455], [-1.273, -3.718, 8.509], [-1.229, -7.908, 8.54], [-2.486, -1.489, 8.579], [0.065, -1.45, 8.618], [-2.75, -5.453, 9.872], [-3.695, -4.179, 9.925], [-0.098, -5.919, 10.134], [-1.588, -4.244, 10.094], [-0.859, -7.508, 10.144], [-2.723, -1.621, 10.197], [-4.419, -1.432, 10.233], [1.744, -7.962, 10.761], [-1.69, -5.997, 10.899], [-3.961, -2.908, 10.961], [-3.318, -0.167, 11.07], [-2.287, -3.034, 11.107], [-1.658, -1.574, 11.769], [-0.004, -1.644, 11.784], [-2.384, -6.216, 12.51], [-3.205, -3.234, 12.577], [-2.363, -0.247, 12.552], [0.932, -6.114, 12.53], [-4.049, -0.412, 12.725], [-0.711, -4.109, 12.804], [-3.248, -4.814, 13.279], [-2.318, -7.776, 13.396], [-4.272, -2.043, 13.31], [0.982, -7.677, 13.273], [-2.57, -1.75, 13.377], [0.127, -6.337, 14.044], [-1.523, -6.364, 14.058], [-2.297, -4.968, 14.769], [-1.733, -2.029, 14.848], [-0.042, -2.311, 14.803], [1.792, -7.976, 14.865], [1.033, -5.074, 14.929], [-3.256, 0.02, 15.27], [-1.493, -3.64, 15.46], [-0.718, -0.808, 15.62], [-2.442, -6.523, 15.594], [0.874, -6.684, 15.612], [0.201, -3.792, 15.666], [-2.459, -2.399, 16.394], [-4.119, -2.372, 16.385], [0.153, -0.996, 17.13], [-1.662, -6.798, 17.076], [0.056, -6.902, 17.084], [-0.763, -3.948, 17.132], [-1.573, -1.062, 17.191], [-3.281, -4.735, 17.537], [-1.586, -8.405, 17.86], [-0.768, -5.505, 17.886], [0.037, -2.547, 17.973], [-1.681, -2.674, 17.935], [0.138, -8.472, 17.89], [-2.469, -7.061, 18.599], [0.914, -7.076, 18.627], [0.09, -5.735, 19.424], [0.812, -2.808, 19.478], [-2.472, -2.909, 19.44], [-3.239, 0.049, 19.423], [-1.638, -5.742, 19.426], [-0.751, -0.723, 19.801]]}}], "notes_on_the_results": {"notes": ["at hole barriers under 0.59 eV the Fermi level is inside r²SCAN's own valence band, whose holes may hold the barrier up", "the search could add or remove atoms at the chemical potentials given, as if from a reservoir, and the interface energy includes what that gained; had the two crystals been their only source, with pure elements left over, the same cells would give 2.96 J/m², or less if those elements reacted in turn"]}, "run_times": ["structure search with the learned potential PET-MAD, 4 runs (102 to 240 atoms): 773 to 1,177 s each on 16 vCPUs (AMD EPYC, Intel Xeon).", "r²SCAN relaxation in our DFT code, 4 runs (102 to 240 atoms): 143 to 664 s each on 16 vCPUs (Intel Xeon).", "r²SCAN single point in our DFT code (102 atoms): 171 s on 16 vCPUs (Intel Xeon).", "r²SCAN single point in our DFT code, 3 runs (118 to 240 atoms): 53 to 300 s each on 16 vCPUs (AMD EPYC, Intel Xeon)."]}